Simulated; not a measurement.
{"formula": "LiMgAl3H12", "space_group": "P2_1/c", "property": "effective masses", "method": {"name": "r²SCAN without spin–orbit coupling or phonons, as the bare bands' conductivity masses, averaged over each edge's carriers at 300 K", "program": "The DFT code and BoltzTraP2 26.3.1", "known_error": "We have no test on bands as narrow as its holes', whose masses depend strongly on the functional, and whose real carriers often hop as small polarons, while in our tests the electrons' masses of 12 semiconductors were 8% off HSE06's."}, "notes": ["A carrier's mass is the harmonic mean over directions.", "The distance to the next band is the least at one k-point, among the states within 0.1 eV of the edge.", "Coordinates of k are in the reciprocal axes of the conventional cell.", "The remaining notes are on the crystal's structure and ground state.", "The gap in r²SCAN is typically 20 to 30% too narrow, by our tests."], "structure": {"cell": {"a": 8.278, "b": 8.741, "c": 14.019, "beta": 124.71}, "sites": [["Li", "4e", 0.1305, 0.0281, 0.3806], ["Mg", "4e", 0.3707, 0.0308, 0.1168], ["Al", "4e", 0.0411, 0.7485, 0.0034], ["Al", "4e", 0.2354, 0.1313, 0.8452], ["Al", "4e", 0.4765, 0.6226, 0.8608], ["H", "4e", -0.0014, 0.6253, 0.9072], ["H", "4e", 0.0507, 0.6867, 0.1146], ["H", "4e", 0.0422, 0.0271, 0.7841], ["H", "4e", 0.1261, 0.1204, 0.0623], ["H", "4e", 0.2098, 0.1883, 0.323], ["H", "4e", 0.2452, 0.661, 0.5463], ["H", "4e", 0.2986, 0.073, 0.5461], ["H", "4e", 0.3409, 0.624, 0.9088], ["H", "4e", 0.3609, 0.1039, 0.9856], ["H", "4e", 0.3786, 0.5066, 0.7513], ["H", "4e", 0.3839, 0.0709, 0.8123], ["H", "4e", 0.4786, 0.7123, 0.3078]], "relaxed_in": "r²SCAN", "starting_structure": "a calculated one from the Materials Project"}, "values": {"electron_mass_mₑ": 1.5, "electron_masses_by_direction_mₑ": {"normal to the bc plane": 1.1, "along c": 1.7, "along b": 2.2}, "electron_density_of_states_mass_mₑ": 2.5, "effective_density_of_conduction_states_at_300_K_per_cm3": 9.7e+19, "conduction_bottom_at": "near k = (0.5, 0.17, 0)", "distance_to_the_next_conduction_band_eV": 0.0, "hole_mass_mₑ": 5.6, "hole_masses_by_direction_mₑ": {"at 11° from the normal to the bc plane": 3.4, "along b": 7.8, "at 11° from c": 9.1}, "hole_density_of_states_mass_mₑ": 9.0, "effective_density_of_valence_states_at_300_K_per_cm3": 6.8e+20, "valence_top_at": "near k = (0.28, 0.04, −0.67)", "distance_to_the_next_valence_band_eV": 0.0}, "ground_state": {"method": "r²SCAN", "program": "dft", "energy_above_hull_meV_per_atom": 39, "magnetic_order": "none"}, "run_times": {"this_property": ["r²SCAN single point with band energies, 7 runs (68 atoms, 12 k-points): from 8 s (bands at 2 k-points) to 65 s (bands at 320 k-points) on 16 vCPUs (AMD EPYC), summing to 4.4 min.", "BoltzTraP2, band interpolation and Boltzmann transport (68 atoms, 16 bands, 581 irreducible k-points): 16 s on 4 vCPUs (AMD EPYC).", "Together these used 71 vCPU-minutes."]}}